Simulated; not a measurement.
{"material": "Cu(111) on Ni₂Si(101) (Co₂Si structure)", "family": "metal films on silicides and a germanide", "design": {"metal": "Cu(111)", "substrate": "Ni2Si(101)"}, "interface": "Cu(111) on Ni₂Si(101) (Co₂Si structure)", "metal_structure": "fcc", "model": "A clean film on a clean face, at 0 K. It is strained to a common cell with at least six of its atoms to a layer, and never to a smaller one or a multiple of that, even where the two lattices match, so it usually meets the face at many different sites. The work of adhesion is the work to part them, or twice the metal's surface energy if that is less. The contact angle follows from it by the Young–Dupré equation.", "method": "r²SCAN+rVV10 with PAW at 450 eV, in the DFT code. The learned potential PET-MAD searched for the face's reconstruction and the film's placing, and DFT relaxed the lowest that it found, with the ceramic's lower half held and the film's outer layers rigid. There is no dipole correction. Each material's crystal and surface energy, and an insulator's band edges, were calculated once beforehand, and aren't among this design's timed runs.", "check_against_measurements": {"summary": "No measurement of wetting was found for these crystals, so the values are unchecked. On insulating oxides and halides, the same method's changes were 0.73 J/m² off, against 0.84 for predicting none.", "properties": {}}, "work_of_adhesion_J_per_m2": 3.45, "work_to_part_J_per_m2": 3.45, "work_to_part_before_sides_relax_J_per_m2": 3.71, "work_to_part_by_PET_MAD_J_per_m2": 2.9, "given_back_as_sides_relax_J_per_m2": {"film": 0.15, "ceramic": 0.1}, "contact_angle_degrees": 30, "metal_surface_energy_J_per_m2": 1.85, "ceramic_surface_energy_mean_of_both_faces_J_per_m2": 2.36, "first_layer_above_highest_ceramic_atom_angstrom": 1.77, "first_layer_to_nearest_ceramic_atom": {"Cu–Si": {"least_angstrom": 2.28, "mean_angstrom": 2.73, "film_atoms": 12, "film_atoms_near_the_least": 7, "near_means_within_angstrom": 0.35}, "Cu–Ni": {"least_angstrom": 2.34, "mean_angstrom": 2.53, "film_atoms": 12, "film_atoms_near_the_least": 12, "near_means_within_angstrom": 0.35}}, "in_the_top_angstrom_of_a_cell_of_the_bare_face": "2 Si and 3 Ni", "area_angstrom2": 63.1, "film_principal_strains": [-0.0201, -0.0221], "angle_as_laid_between_film_shortest_in_plane_bond_and_face_shortest_repeat_degrees": 0.0, "k_mesh": [4, 3, 1], "crystals": ["Ni₂Si is indexed in Pnma, with a = 4.908 Å, b = 3.693 Å, c = 6.997 Å, as DFT relaxed it. It started from the Crystallography Open Database's entry 2310985, which PET-MAD relaxed first."], "structure_relaxed_by_PET_MAD": {"cell_angstrom": [[0.0, 7.386, 0.0], [-8.547, 0.0, 0.0], [0.0, 0.0, 30.104]], "elements": ["Si", "Si", "Ni", "Ni", "Ni", "Ni", "Ni", "Ni", "Si", "Si", "Ni", "Ni", "Ni", "Ni", "Si", "Si", "Ni", "Ni", "Ni", "Ni", "Ni", "Ni", "Si", "Si", "Si", "Si", "Ni", "Ni", "Ni", "Ni", "Ni", "Ni", "Si", "Si", "Ni", "Ni", "Ni", "Ni", "Si", "Si", "Ni", "Ni", "Ni", "Ni", "Ni", "Ni", "Si", "Si", "Si", "Si", "Ni", "Ni", "Ni", "Ni", "Ni", "Ni", "Si", "Si", "Ni", "Ni", "Ni", "Ni", "Si", "Si", "Ni", "Ni", "Ni", "Ni", "Ni", "Ni", "Si", "Si", "Cu", "Cu", "Cu", "Cu", "Cu", "Cu", "Cu", "Cu", "Cu", "Cu", "Cu", "Cu", "Cu", "Cu", "Cu", "Cu", "Cu", "Cu", "Cu", "Cu", "Cu", "Cu", "Cu", "Cu", "Cu", "Cu", "Cu", "Cu", "Cu", "Cu", "Cu", "Cu", "Cu", "Cu", "Cu", "Cu", "Cu", "Cu", "Cu", "Cu", "Cu", "Cu", "Cu", "Cu", "Cu", "Cu", "Cu", "Cu"], "positions_angstrom": [[-4.565, 0.921, 5.5], [-4.565, 4.615, 5.5], [-2.954, 2.768, 5.728], [-2.954, 6.461, 5.728], [-6.806, 0.922, 6.047], [-6.806, 4.615, 6.047], [-0.358, 2.768, 5.968], [-0.358, 6.461, 5.968], [-1.615, 0.921, 5.98], [-1.615, 4.614, 5.98], [-5.164, 2.768, 6.659], [-5.164, 6.461, 6.659], [-3.466, 0.922, 7.516], [-3.466, 4.615, 7.516], [-7.253, 2.769, 7.457], [-7.253, 6.462, 7.457], [-0.068, 0.922, 7.761], [-0.068, 4.616, 7.761], [-1.872, 2.77, 7.993], [-1.872, 6.463, 7.993], [-5.942, 0.923, 8.396], [-5.942, 4.616, 8.396], [-4.159, 2.769, 8.668], [-4.159, 6.462, 8.668], [-1.65, 0.923, 9.381], [-1.65, 4.616, 9.381], [-8.43, 2.77, 9.55], [-8.43, 6.463, 9.55], [-3.958, 0.923, 10.061], [-3.958, 4.616, 10.061], [-5.89, 2.77, 10.109], [-5.89, 6.463, 10.109], [-7.248, 0.923, 10.306], [-7.248, 4.616, 10.306], [-2.325, 2.77, 10.574], [-2.325, 6.463, 10.574], [-0.703, 0.922, 11.463], [-0.706, 4.617, 11.464], [-4.294, 2.769, 11.78], [-4.292, 6.464, 11.778], [-5.652, 0.923, 11.97], [-5.659, 4.616, 11.96], [-7.589, 2.767, 11.964], [-7.587, 6.466, 11.966], [-3.068, 0.925, 12.426], [-3.091, 4.613, 12.434], [-1.351, 2.764, 12.687], [-1.352, 6.47, 12.689], [-7.504, 0.926, 13.328], [-7.505, 4.614, 13.325], [-5.68, 2.779, 13.699], [-5.668, 6.45, 13.699], [-1.253, 0.919, 14.127], [-1.249, 4.622, 14.066], [-3.067, 2.768, 14.22], [-3.087, 6.465, 14.21], [-4.376, 0.927, 14.483], [-4.366, 4.616, 14.54], [-8.152, 2.768, 14.522], [-8.123, 6.464, 14.525], [-6.431, 0.909, 15.329], [-6.456, 4.624, 15.343], [-1.51, 2.723, 15.934], [-1.484, 6.504, 15.861], [-2.856, 0.911, 16.184], [-2.746, 4.625, 16.145], [-4.748, 2.799, 16.1], [-4.76, 6.436, 16.133], [-0.105, 0.932, 16.369], [-0.193, 4.601, 16.281], [-7.024, 2.78, 16.494], [-7.058, 6.444, 16.541], [-7.977, 7.187, 18.519], [-10.118, 8.406, 18.367], [-3.689, 7.178, 18.298], [-5.826, 8.385, 17.859], [-7.99, 9.633, 18.494], [-10.105, 10.894, 18.256], [-3.679, 9.623, 18.27], [-5.794, 10.84, 18.385], [-7.895, 4.725, 18.475], [-10.101, 5.927, 18.21], [-3.741, 4.712, 18.316], [-5.787, 5.963, 18.439], [-7.243, 5.946, 20.518], [-9.418, 7.166, 20.473], [-2.985, 5.946, 20.404], [-5.111, 7.196, 20.438], [-7.236, 8.41, 20.506], [-9.414, 9.645, 20.473], [-2.99, 8.407, 20.43], [-5.113, 9.616, 20.411], [-7.242, 10.868, 20.504], [-9.41, 4.715, 20.433], [-2.987, 10.862, 20.404], [-5.108, 4.706, 20.469], [-6.543, 4.715, 22.548], [-8.68, 5.946, 22.548], [-2.27, 4.715, 22.548], [-4.407, 5.946, 22.548], [-6.543, 7.177, 22.548], [-8.68, 8.408, 22.548], [-2.27, 7.177, 22.548], [-4.407, 8.408, 22.548], [-6.543, 9.639, 22.548], [-8.68, 10.87, 22.548], [-2.27, 9.639, 22.548], [-4.407, 10.87, 22.548], [-7.968, 7.177, 24.604], [-10.104, 8.408, 24.604], [-3.694, 7.177, 24.604], [-5.831, 8.408, 24.604], [-7.968, 9.639, 24.604], [-10.104, 10.87, 24.604], [-3.694, 9.639, 24.604], [-5.831, 10.87, 24.604], [-7.968, 4.715, 24.604], [-10.104, 5.946, 24.604], [-3.694, 4.715, 24.604], [-5.831, 5.946, 24.604]]}, "structure_relaxed_by_DFT": {"cell_angstrom": [[0.0, 7.386, 0.0], [-8.547, 0.0, 0.0], [0.0, 0.0, 30.104]], "elements": ["Si", "Si", "Ni", "Ni", "Ni", "Ni", "Ni", "Ni", "Si", "Si", "Ni", "Ni", "Ni", "Ni", "Si", "Si", "Ni", "Ni", "Ni", "Ni", "Ni", "Ni", "Si", "Si", "Si", "Si", "Ni", "Ni", "Ni", "Ni", "Ni", "Ni", "Si", "Si", "Ni", "Ni", "Ni", "Ni", "Si", "Si", "Ni", "Ni", "Ni", "Ni", "Ni", "Ni", "Si", "Si", "Si", "Si", "Ni", "Ni", "Ni", "Ni", "Ni", "Ni", "Si", "Si", "Ni", "Ni", "Ni", "Ni", "Si", "Si", "Ni", "Ni", "Ni", "Ni", "Ni", "Ni", "Si", "Si", "Cu", "Cu", "Cu", "Cu", "Cu", "Cu", "Cu", "Cu", "Cu", "Cu", "Cu", "Cu", "Cu", "Cu", "Cu", "Cu", "Cu", "Cu", "Cu", "Cu", "Cu", "Cu", "Cu", "Cu", "Cu", "Cu", "Cu", "Cu", "Cu", "Cu", "Cu", "Cu", "Cu", "Cu", "Cu", "Cu", "Cu", "Cu", "Cu", "Cu", "Cu", "Cu", "Cu", "Cu", "Cu", "Cu", "Cu", "Cu"], "positions_angstrom": [[-4.565, 0.921, 5.5], [-4.565, 4.615, 5.5], [-2.954, 2.768, 5.728], [-2.954, 6.461, 5.728], [-6.806, 0.922, 6.047], [-6.806, 4.615, 6.047], [-0.358, 2.768, 5.968], [-0.358, 6.461, 5.968], [-1.615, 0.921, 5.98], [-1.615, 4.614, 5.98], [-5.164, 2.768, 6.659], [-5.164, 6.461, 6.659], [-3.466, 0.922, 7.516], [-3.466, 4.615, 7.516], [-7.253, 2.769, 7.457], [-7.253, 6.462, 7.457], [-0.068, 0.922, 7.761], [-0.068, 4.616, 7.761], [-1.872, 2.77, 7.993], [-1.872, 6.463, 7.993], [-5.942, 0.923, 8.396], [-5.942, 4.616, 8.396], [-4.159, 2.769, 8.668], [-4.159, 6.462, 8.668], [-1.65, 0.923, 9.381], [-1.65, 4.616, 9.381], [-8.43, 2.77, 9.55], [-8.43, 6.463, 9.55], [-3.958, 0.923, 10.061], [-3.958, 4.616, 10.061], [-5.89, 2.77, 10.109], [-5.89, 6.463, 10.109], [-7.248, 0.923, 10.306], [-7.248, 4.616, 10.306], [-2.325, 2.77, 10.574], [-2.325, 6.463, 10.574], [-0.712, 0.924, 11.462], [-0.712, 4.618, 11.455], [-4.301, 2.772, 11.735], [-4.298, 6.464, 11.735], [-5.661, 0.925, 11.95], [-5.662, 4.617, 11.934], [-7.609, 2.773, 11.977], [-7.608, 6.462, 11.978], [-3.113, 0.928, 12.466], [-3.123, 4.615, 12.465], [-1.377, 2.768, 12.662], [-1.38, 6.468, 12.66], [-7.454, 0.926, 13.333], [-7.423, 4.616, 13.351], [-5.626, 2.786, 13.673], [-5.616, 6.45, 13.672], [-1.2, 0.918, 14.09], [-1.188, 4.625, 14.028], [-3.038, 2.771, 14.222], [-3.06, 6.466, 14.21], [-4.345, 0.927, 14.548], [-4.341, 4.618, 14.573], [-8.117, 2.769, 14.504], [-8.089, 6.464, 14.506], [-6.418, 0.915, 15.315], [-6.42, 4.627, 15.371], [-1.469, 2.732, 15.879], [-1.448, 6.496, 15.809], [-2.788, 0.911, 16.191], [-2.706, 4.625, 16.128], [-4.732, 2.779, 16.088], [-4.739, 6.463, 16.12], [-0.094, 0.93, 16.362], [-0.169, 4.61, 16.266], [-7.007, 2.775, 16.48], [-7.032, 6.46, 16.522], [-7.962, 7.176, 18.495], [-10.096, 8.407, 18.364], [-3.671, 7.183, 18.267], [-5.82, 8.386, 17.843], [-7.97, 9.632, 18.477], [-10.084, 10.891, 18.211], [-3.658, 9.622, 18.236], [-5.774, 10.844, 18.357], [-7.877, 4.72, 18.452], [-10.085, 5.931, 18.161], [-3.717, 4.713, 18.278], [-5.768, 5.958, 18.412], [-7.238, 5.942, 20.492], [-9.413, 7.164, 20.442], [-2.981, 5.946, 20.368], [-5.11, 7.196, 20.401], [-7.233, 8.407, 20.468], [-9.409, 9.648, 20.444], [-2.988, 8.408, 20.402], [-5.112, 9.616, 20.375], [-7.236, 10.869, 20.479], [-9.406, 4.716, 20.395], [-2.982, 10.862, 20.367], [-5.1, 4.706, 20.437], [-6.543, 4.713, 22.511], [-8.679, 5.944, 22.511], [-2.269, 4.713, 22.511], [-4.406, 5.944, 22.511], [-6.543, 7.175, 22.511], [-8.679, 8.406, 22.511], [-2.269, 7.175, 22.511], [-4.406, 8.406, 22.511], [-6.543, 9.637, 22.511], [-8.679, 10.868, 22.511], [-2.269, 9.637, 22.511], [-4.406, 10.868, 22.511], [-7.967, 7.175, 24.567], [-10.104, 8.406, 24.567], [-3.694, 7.175, 24.567], [-5.83, 8.406, 24.567], [-7.967, 9.637, 24.567], [-10.104, 10.868, 24.567], [-3.694, 9.637, 24.567], [-5.83, 10.868, 24.567], [-7.967, 4.713, 24.567], [-10.104, 5.944, 24.567], [-3.694, 4.713, 24.567], [-5.83, 5.944, 24.567]]}, "run_times": ["search of a film's placings with PET-MAD (120 atoms): 75 s on 16 vCPUs (AMD EPYC).", "r²SCAN+rVV10 relaxation of a slab, 5 runs (48 to 120 atoms): 30 to 398 s each on 16 vCPUs (AMD EPYC)."]}